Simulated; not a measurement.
{"formula": "ZrAuGa", "space_group": "P6_3/mmc", "property": "vacancy", "of": {"defect": "Au vacancy", "charge": 0}, "method": {"name": "r²SCAN supercell, relaxed in a fixed cell", "program": "dft", "known_error": "In 25 pure metals the vacancy's energy was 0.3 eV from the measured one on average and up to 1.1 eV off; no alloy or metallic compound was checked, and of magnetic compounds only two oxides, whose O vacancies were 0.3 and 0.9 eV too high."}, "notes": ["It is in an antiferromagnetic supercell of 48 atoms that repeats every 10.0 Å.", "In the compound the chemical potential of Au is at most its element's, and wherever it is lower, the vacancy costs less by as much.", "The values leave out spin–orbit coupling."], "caution": "Some of these results are doubtful; see the notes after them.", "values": {"formation_energy_with_its_atom_put_in_its_element_eV": 1.83, "the_same_with_no_atom_moved_eV": 2.26, "element_as": "fcc Au (space group Fm-3m)", "change_of_net_moment_muB": 0.7}, "structure": {"cell": {"a": 4.44, "c": 6.411}, "sites": [["Zr", "2a", 0, 0, 0], ["Au", "2c", "1/3", "2/3", 0.25], ["Ga", "2d", "1/3", "2/3", 0.75]], "relaxed_in": "r²SCAN", "starting_structure": "a guess, made by putting other elements into another crystal's structure, and relaxing or resizing it with learned potentials"}, "ground_state": {"method": "r²SCAN", "program": "dft", "energy_above_hull_meV_per_atom": 50, "magnetic_order": "antiferromagnetic", "kind_of_order_is_decided_in_this_method": false}, "notes_on_the_results": {"notes": ["Relaxing moves the nearest atoms: 3 Ga by 0.19 Å inwards on average; 6 Zr by 0.04 Å inwards.", "A learned potential (PET-OMat) finds the crystal itself ready to distort, which may be its own error, so DFT started from the undistorted crystal. Other minima weren't looked for, and one may be lower.", "The remaining notes are on the crystal's structure and ground state.", "The crystal lies 50 meV per atom above another structure of this formula, one from the Materials Project in space group P-6m2.", "The magnetic order is undecided, since the lowest states are too close to rank with confidence. DFT often gives a metal weak moments that the real one lacks, so this one's may not be real."]}, "run_times": {"this_property": ["The learned potential PET-OMat, relaxations of a supercell with a vacancy (47 atoms, 1 defect position): 31 s on 16 vCPUs (AMD EPYC).", "r²SCAN relaxation in a fixed cell, 2 runs (3×3×3 k-mesh, spin-polarised): 89 s (48 atoms, 4 steps) and 2.3 min (47 atoms, 6 steps) on 16 vCPUs (AMD EPYC).", "r²SCAN single point, 3 runs (spin-polarised): from 40 s (12 atoms, 768 k-points) to 3.9 min (47 atoms, 192 k-points) on 16 vCPUs, summing to 5.8 min.", "r²SCAN single point (12 atoms, 108 k-points, spin-polarised): 11 s on 4 vCPUs (AMD EPYC).", "Together these used 2.7 vCPU-hours.", "Its runs, timed or not, include those on the perfect crystal, but not any shared ones behind its element's energy."]}}